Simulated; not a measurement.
{"formula": "C2H6K3O8P", "space_group": "P-1", "property": "dielectric response", "method": {"name": "r²SCAN perturbation theory for the field, and r²SCAN+rVV10 finite displacements for the vibrations, at 0 K", "program": "dft"}, "notes": ["Harmonic stretches of bonds to H lie several per cent above the real ones.", "Any group that turns in the real crystal, and would add to the static permittivity, is held here in one orientation.", "The indices and the reflectance, at normal incidence, hold well below the gap and above the vibrations, and the polarisability is by Clausius and Mossotti's relation. A single permittivity is a mean over directions, and the single index and the reflectance follow from the mean electronic permittivity. The principal indices are listed lowest first, and the birefringence is their spread.", "Tensors have x along a and y in the plane of a and b, and a Born tensor is that of the atom at its site's listed position, with a row for each direction of the field. An element's sites are numbered in the structure's order.", "The listed frequencies are harmonic, at Γ and transverse, with each degenerate set given once. Stability away from Γ wasn't calculated.", "The remaining notes are on the crystal's structure and ground state.", "The gap in r²SCAN+rVV10 is typically 20 to 30% too narrow, by our tests."], "values": {"static_permittivity": 4.81, "electronic_permittivity": 2.26, "ionic_permittivity": 2.55, "refractive_index": 1.5, "principal_refractive_indices": [1.464, 1.515, 1.525], "birefringence": 0.061, "reflectance_below_the_gap": 0.04, "electronic_polarisability_Å3_per_formula_unit": 16.7, "static_permittivity_tensor": [[5.31, -0.29, 0.04], [-0.29, 4.19, -0.04], [0.04, -0.04, 4.92]], "electronic_permittivity_tensor": [[2.29, -0.03, 0], [-0.03, 2.15, 0.03], [0, 0.03, 2.32]], "born_charges_e": [{"site": "K1", "mean": 1.21, "tensor": [[1.15, 0.03, 0.07], [0.05, 1.27, -0.04], [0, -0.04, 1.21]]}, {"site": "K2", "mean": 1.17, "tensor": [[1.16, -0.02, -0.09], [0, 1.16, 0.01], [-0.05, 0.01, 1.19]]}, {"site": "K3", "mean": 1.21, "tensor": [[1.2, 0.02, -0.08], [-0.02, 1.24, 0.03], [-0.02, -0.01, 1.18]]}, {"site": "H1", "mean": 0.0, "tensor": [[0.06, 0.11, -0.07], [0.08, -0.01, -0.02], [0.04, -0.05, -0.04]]}, {"site": "H2", "mean": -0.01, "tensor": [[0.06, -0.09, -0.03], [-0.04, -0.06, 0.04], [0.06, 0.12, -0.03]]}, {"site": "H3", "mean": 0.5, "tensor": [[0.38, -0.17, 0.12], [-0.22, 0.55, -0.3], [0.13, -0.25, 0.57]]}, {"site": "H4", "mean": 0.59, "tensor": [[0.5, -0.31, -0.24], [-0.4, 0.7, 0.3], [-0.26, 0.25, 0.56]]}, {"site": "H5", "mean": 0.61, "tensor": [[0.97, 0.02, 0.49], [-0.04, 0.24, -0.01], [0.38, 0.02, 0.61]]}, {"site": "H6", "mean": 0.65, "tensor": [[1.39, 0.03, -0.08], [0, 0.24, -0.04], [-0.28, -0.05, 0.32]]}, {"site": "C1", "mean": 0.48, "tensor": [[-0.12, -0.05, 0.04], [-0.09, 0.39, 0.11], [-0.45, -0.06, 1.16]]}, {"site": "C2", "mean": 1.57, "tensor": [[2.18, -0.14, -0.56], [-0.1, 0.26, 0.3], [-0.35, 0.29, 2.28]]}, {"site": "P", "mean": 3.09, "tensor": [[2.88, -0.14, -0.13], [0.05, 3.19, -0.02], [0.28, 0.18, 3.2]]}, {"site": "O1", "mean": -1.51, "tensor": [[-1.84, 0.46, 0.11], [0.36, -1.55, -0.04], [-0.03, -0.03, -1.14]]}, {"site": "O2", "mean": -1.6, "tensor": [[-1.22, 0.05, 0.06], [0.1, -2.29, 0.23], [0.03, 0.07, -1.3]]}, {"site": "O3", "mean": -1.6, "tensor": [[-1.68, -0.02, 0.35], [-0.03, -1.13, 0.07], [0.44, 0.08, -1.97]]}, {"site": "O4", "mean": -1.37, "tensor": [[-1.13, -0.21, -0.44], [-0.25, -0.91, -0.34], [-0.44, -0.31, -2.08]]}, {"site": "O5", "mean": -1.35, "tensor": [[-1.06, 0.06, 0.4], [0, -0.74, -0.22], [0.04, -0.17, -2.24]]}, {"site": "O6", "mean": -1.07, "tensor": [[-1.24, 0.1, -0.3], [0.18, -0.86, 0.11], [-0.23, 0.11, -1.12]]}, {"site": "O7", "mean": -1.2, "tensor": [[-1.52, 0.16, 0.15], [0.25, -1.03, -0.09], [0.28, -0.03, -1.05]]}, {"site": "O8", "mean": -1.36, "tensor": [[-2.12, 0.12, 0.22], [0.13, -0.65, -0.09], [0.41, -0.12, -1.32]]}], "infrared_active_frequencies_cm-1": [66, 89, 104, 105, 109, 115, 128, 129, 139, 142, 150, 158, 162, 175, 189, 191, 195, 197, 207, 218, 242, 281, 300, 379, 387, 467, 522, 547, 554, 592, 599, 670, 683, 732, 794, 820, 875, 934, 937, 983, 1011, 1065, 1119, 1139, 1269, 1349, 1419, 1462, 1626, 1653, 1668, 2989, 3050, 3178, 3335, 3345, 3563], "permittivity_that_each_adds": [0.06, 0.06, 0.13, 0.05, 0.04, 0.05, 0.22, 0.12, 0.07, 0.02, 0.04, 0.29, 0.18, 0.15, 0.15, 0.02, 0.07, 0.11, 0.1, 0.04, 0.03, 0.05, 0.02, 0.0, 0.01, 0.0, 0.02, 0.01, 0.06, 0.02, 0.03, 0.03, 0.01, 0.04, 0.03, 0.01, 0.01, 0.01, 0.01, 0.03, 0.0, 0.01, 0.04, 0.04, 0.0, 0.0, 0.01, 0.0, 0.03, 0.0, 0.0, 0.0, 0.0, 0.01, 0.01, 0.01, 0.01], "other_optical_frequencies_cm-1": [59, 60, 71, 79, 90, 95, 106, 112, 116, 124, 136, 141, 144, 150, 158, 165, 170, 174, 182, 193, 203, 209, 213, 256, 277, 296, 367, 388, 467, 526, 550, 557, 593, 610, 670, 698, 737, 791, 829, 874, 938, 941, 986, 1009, 1073, 1103, 1135, 1272, 1355, 1419, 1454, 1608, 1656, 1678, 2988, 3047, 3165, 3334, 3339, 3563], "highest_polar_longitudinal_frequency_cm-1": 3578}, "structure": {"cell": {"a": 7.179, "b": 7.369, "c": 9.238, "alpha": 86.38, "beta": 79.73, "gamma": 81.03}, "sites": [["K", "2i", 0.0545, 0.1338, 0.1643], ["K", "2i", 0.2937, 0.4645, 0.7727], ["K", "2i", 0.4179, 0.9995, 0.794], ["H", "2i", 0.0565, 0.8789, 0.4227], ["H", "2i", 0.1119, 0.6383, 0.4291], ["H", "2i", 0.227, 0.3333, 0.325], ["H", "2i", 0.3093, 0.3494, 0.0725], ["H", "2i", 0.3467, 0.2299, 0.4411], ["H", "2i", 0.4735, 0.7219, 0.9885], ["C", "2i", 0.1734, 0.7653, 0.3967], ["C", "2i", 0.3234, 0.7744, 0.4926], ["P", "2i", 0.1282, 0.6881, 0.1341], ["O", "2i", 0.0673, 0.1957, 0.8472], ["O", "2i", 0.1205, 0.4867, 0.1806], ["O", "2i", 0.2475, 0.7164, 0.983], ["O", "2i", 0.2519, 0.768, 0.2436], ["O", "2i", 0.2593, 0.7916, 0.6275], ["O", "2i", 0.2658, 0.2127, 0.3689], ["O", "2i", 0.3941, 0.2532, 0.0132], ["O", "2i", 0.4973, 0.7589, 0.4339]], "relaxed_in": "r²SCAN+rVV10", "starting_structure": "a measured one from the Crystallography Open Database"}, "ground_state": {"method": "r²SCAN+rVV10", "program": "dft", "energy_above_hull_meV_per_atom": 66, "magnetic_order": "none"}, "notes_on_the_results": {"notes": ["Of the 2.55 that the ions add to the mean permittivity, 0.29 comes from the vibration at 158 cm⁻¹ (kinetic energy 57% O and 30% K) and 0.22 from that at 128 cm⁻¹ (56% O and 32% K). The lowest vibration that adds 0.1 or more is at 104 cm⁻¹ (63% K and 30% O), and adds 0.13. The polar vibrations' mean frequency, weighted by what each adds and taken over inverse squares, is 161 cm⁻¹. That leaves out those under 89 cm⁻¹, which together add only 0.06.", "The lowest optical vibration's kinetic energy is 46% O, 26% K and 19% C, and the highest one's 94% H.", "The structure's symmetry forbids piezoelectricity."], "on_the_method": {"known_error": "In our tests against measurements, in r²SCAN, electronic permittivities of main-group and closed-shell compounds were typically 4% too high (65 crystals), and static ones under 20 were 4% off (85, mostly measured at room temperature), but no tested crystal was molecular or hydrogen-bonded."}}, "run_times": {"this_property": ["r²SCAN+rVV10 finite-difference Γ-point phonons with their ground state (40 atoms, 24 k-points): 14 min on 16 vCPUs (Intel Xeon).", "r²SCAN DFPT permittivity and Born charges with their ground state (40 atoms, 24 k-points, further k-points of its own for the field's response): 20 s on 16 vCPUs (Intel Xeon).", "Together these used 4.0 vCPU-hours."]}}